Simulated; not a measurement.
{"material": "Au₅Sn with Pb on 2 of 4 Sn sites", "family": "alloyed compounds of solder joints and wire bonds", "design": {"compound": "Au5Sn", "pad_additive": "none", "pad_percent": 10, "solder_additive": "Pb", "solder_percent": 50}, "formula": "Au10SnPb", "started_from": "a measured structure of the plain compound (Osada et al., Transactions of the Japan Institute of Metals, 1974; Crystallography Open Database 1510571)", "space_group_of_that_start": "R32", "method": "r²SCAN, at 0 K, with the cell and atoms relaxed and without spin–orbit coupling", "check_against_measurements": {"summary": "For plain compounds the change of volume passed its check against diffraction, where differences between two missed by 1.6 percentage points (root mean square, 106 crystals), or 2.1 for those of Fe and Co (19). So did an additive's effect on it in alloys without Fe or Co, missing by 0.8 in 10 series. The heat was compared with calorimetry on 52 crystals, and on 11 additions, whose effects it missed by 3.7 kJ for each mole of atoms, against a bar of 2.5, and the energy above rivals is unchecked.", "properties": {"change of volume": {"bar": "missed, with an error in an additive's effect of 1.01 percentage points in alloys with Fe or Co, the only ones that missed, against a bar of 1 and 1.7 for predicting no change", "least_change_taken_as_resolved": "2.2 percentage points"}, "heat of reaction": {"bar": "missed, with an error in a change of 11 kJ for each mole of atoms, against a bar of 8 and 27 for predicting no change", "least_change_taken_as_resolved": "11.1 kJ/mol of atoms"}}}, "warnings": "The compound is in the lowest of the ordered structures that were tried, which isn't always the one that is known, and it may form only when hot or under pressure. Most measured compounds of Cu, Ni, Fe and Co give out more heat than is calculated, so a positive heat needn't mean that one doesn't form. The rivals are the elements and a list of binary compounds, calculated in the same way, with no solid solutions or ternary compounds. Phonons aren't tested.", "volume_change_on_forming_from_the_solid_elements_percent": 0.15, "heat_of_formation_kJ_per_mole_of_atoms": 0.26, "energy_above_its_rivals_kJ_per_mole_of_atoms": 4.85, "rivals_lowest_mixture_by_shares_of_the_atoms": {"Au": 0.583, "Au2Pb": 0.25, "AuSn": 0.167}, "largest_move_of_an_atom_on_relaxing_angstrom": 0.65, "largest_strain_of_the_cells_shape_percent": 7.8, "passes_the_test_of_stability": false, "test_of_stability": "On relaxing, no atom moves by over 0.6 Å and the cell's shape strains by at most 12%. The crystal also lies at most 5 kJ for each mole of atoms above its rivals, or, if the compound without additives already lies above its own rivals, at most 5 kJ more than that.", "volume_cubic_angstrom_per_atom": 19.538, "density_g_per_cm3": 16.259, "structure_before_relaxing": {"cell_angstrom": [[5.7332, -5.2041, 0.0], [5.7332, 5.2041, 0.0], [-4.7238, 0.0, 7.6768]], "symbols": ["Au", "Au", "Au", "Au", "Au", "Pb", "Au", "Au", "Au", "Au", "Au", "Sn", "Au", "Au", "Au", "Au", "Au", "Pb", "Au", "Au", "Au", "Au", "Au", "Sn"], "fractional_positions": [[0.25395, 0.75395, 0.1693], [0.24605, 0.74605, 0.8307], [0.41842, 0.08157, 0.16315], [0.41315, 0.08685, 0.5], [0.66843, 0.83158, 0.33685], [0.75, 0.25, 0.5], [0.75395, 0.25395, 0.1693], [0.74605, 0.24605, 0.8307], [0.91842, 0.58157, 0.16315], [0.91315, 0.58685, 0.5], [0.16843, 0.33157, 0.33685], [0.25, 0.75, 0.5], [0.00395, 0.00395, 0.6693], [0.99605, 0.99605, 0.3307], [0.16843, 0.33157, 0.66315], [0.16315, 0.33685, -0.0], [0.41843, 0.08158, 0.83685], [0.5, 0.5, 0.0], [0.50395, 0.50395, 0.6693], [0.49605, 0.49605, 0.3307], [0.66843, 0.83158, 0.66315], [0.66315, 0.83685, 0.0], [0.91842, 0.58158, 0.83685], [-0.0, 0.0, 0.0]]}, "structure_after_relaxing": {"cell_angstrom": [[5.6439, -5.0917, -0.2695], [5.6439, 5.0917, -0.2695], [-5.0008, 0.0, 8.3973]], "symbols": ["Au", "Au", "Au", "Au", "Au", "Pb", "Au", "Au", "Au", "Au", "Au", "Sn", "Au", "Au", "Au", "Au", "Au", "Pb", "Au", "Au", "Au", "Au", "Au", "Sn"], "fractional_positions": [[0.26259, 0.80661, 0.20905], [0.19339, 0.73741, 0.79095], [0.43107, 0.05602, 0.12426], [0.41226, 0.14623, 0.57015], [0.65608, 0.8737, 0.32545], [0.69876, 0.30124, 0.5], [0.78786, 0.23382, 0.15994], [0.76618, 0.21214, 0.84006], [0.99071, 0.53161, 0.16504], [0.85377, 0.58774, 0.42985], [0.18795, 0.37556, 0.41094], [0.22617, 0.77383, 0.5], [-0.02713, -0.00837, 0.64111], [1.00837, 1.02713, 0.35889], [0.1263, 0.34392, 0.67455], [0.18103, 0.26745, -0.04468], [0.46839, 0.00929, 0.83496], [0.50499, 0.49501, 0.0], [0.51996, 0.5683, 0.71729], [0.4317, 0.48004, 0.28271], [0.62444, 0.81205, 0.58906], [0.73255, 0.81897, 0.04468], [0.94398, 0.56894, 0.87574], [0.01916, -0.01916, 0.0]]}, "additives_sites": "One ordered arrangement, the lowest that the learned potential PET-MAD found on relaxing candidates. It also gave the starting volume.", "unused_percentage": "Where the design's additive is \"none\", nothing is added, and the percentage beside it has no effect.", "run_times": ["search of arrangements with the learned potential PET-MAD, 2 runs (24 atoms): 24 to 40 s each on 16 vCPUs (AMD EPYC).", "r²SCAN relaxation of the cell, 4 runs (24 atoms): 505 to 4,914 s each on 16 vCPUs (AMD EPYC, Intel Xeon).", "r²SCAN bands in the DFT code (24 atoms): 94 s on 16 vCPUs (AMD EPYC)."]}